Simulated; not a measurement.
{"formula": "YPa2S3", "space_group": "I4/mmm", "property": "relaxed structure and formation energy", "method": {"name": "r²SCAN", "program": "dft", "known_error": "On compounds of Pa to Cm in our tests, with or without rVV10, it missed over 50 measured formation enthalpies by 0.07 to 0.08 eV per atom and 147 volumes by 2.2% on average. Its competing phases and elements may have used any of our builds. Put on one zero, their energies agreed within 0.13 meV per atom in nine of ten, but about one magnetic run in fifty ended in another state."}, "notes": ["A learned potential took the relaxation's first steps, and DFT finished it. No distortion of lower symmetry was looked for, except any that an order of spins or orbitals brings, so the crystal may be unstable against one.", "The values with spin–orbit coupling rest on a further run, with no atom moved and the spins started along c. All the others leave it out. With Pa to Cm we haven't tested the coupling's effect on the formation energy against measurement, and it can differ much between functionals and between programs.", "The hull is built from a list of measured and predicted phases of these elements, in the same method. Most of those were relaxed by a learned potential and then loosely by DFT, which in a few left the potential's cell as it was.", "In our tests the cohesive energies of 22 transition metals missed by 0.4 eV per atom on average, and a compound carries its elements' errors in proportion.", "In our tests the cohesive energies of Th to Cm missed by up to 1 eV per atom.", "The states at the Fermi level are averaged over about 0.1 eV.", "A label such as S1 counts that element's sites, in the structure's order.", "The formation energy is relative to hcp Y (ferromagnetic in r²SCAN, unlike the real metal; the moments lower that metal by about 40 meV per Y atom), tetragonal Pa and orthorhombic S₈.", "Our list of phases has no other structure of this formula, so none was compared.", "Few compounds of Pa have been made, so a missing competing phase is likelier than usual.", "Protactinium has no stable isotope, so this crystal is radioactive.", "DFT can miss strong correlation in the 5f bands of protactinium, so the real states at the Fermi level may be quite different."], "caution": "Some of these results are doubtful; see the notes after them.", "values": {"formation_energy_eV_per_atom": -1.913, "energy_above_hull_meV_per_atom": 0, "cohesive_energy_eV_per_atom": 6.2, "band_gap_eV": 0.0, "states_at_fermi_level_per_eV_per_atom": 1.25, "unenhanced_sommerfeld_coefficient_mJ_per_K2_per_mol_of_atoms": 2.95, "density_g_per_cm3": 8.57, "volume_Å3_per_atom": 20.9, "magnetic_order": "ferromagnetic", "kind_of_order_is_decided_in_this_method": false, "net_moment_μB_per_formula_unit": 0.59, "formation_energy_with_spin_orbit_eV_per_atom": -1.926, "band_gap_with_spin_orbit_eV": 0.0, "dimensions_of_bonding": 3, "is_polar": false, "nearest_neighbours_Å": {"Y–S": 2.71, "Pa–S": 2.75}, "neighbours": {"Y": "6 S (2 at 2.71 and 4 at 2.75 Å) [YS₆ octahedron]", "Pa": "6 S (4 at 2.75, 1 at 2.76 and 1 at 2.80 Å) and 8 Pa (4 at 3.84 and 4 at 3.89 Å) [PaS₆ octahedron]", "S1": "4 Y at 2.75 Å and 2 Pa at 2.80 Å", "S2": "1 Y at 2.71 Å and 5 Pa (4 at 2.75 and 1 at 2.76 Å)"}, "shortest_distances_of_other_pairs_Å": {"Y–Y": 3.89, "Y–Pa": 3.93}, "lowest_mixture_of_other_formulas": [{"formula": "PaS", "space_group": "Fm-3m", "share_of_atoms": 0.619, "formation_energy_eV_per_atom": -1.733, "structure_is_by_analogy": true}, {"formula": "Y7S8", "space_group": "Fm-3m", "share_of_atoms": 0.357, "formation_energy_eV_per_atom": -2.345, "structure_is_by_analogy": true}, {"formula": "Pa", "share_of_atoms": 0.024}], "energy_above_that_mixture_meV_per_atom": -3}, "structure": {"cell": {"a": 3.892, "c": 16.553}, "sites": [["Y", "2a", 0, 0, 0], ["Pa", "4e", 0, 0, 0.3307], ["S", "2b", 0, 0, 0.5], ["S", "4e", 0, 0, 0.1637]], "relaxed_in": "r²SCAN", "before_relaxation": {"source": "a calculated one from the Alexandria database", "space_group": "I4/mmm", "cell": {"a": 3.899, "c": 16.552}, "sites": [["Y", "2a", 0, 0, 0], ["Pa", "4e", 0, 0, 0.3315], ["S", "2b", 0, 0, 0.5], ["S", "4e", 0, 0, 0.1643]]}}, "notes_on_the_results": {"notes": ["Through its 6 S, Y shares edges with 4 Y and 8 Pa, and corners with 4 Y (Y–S–Y 180°) and 2 Pa. Through its 6 S, Pa shares edges with 4 Y and 8 Pa, and corners with 1 Y and 5 Pa (Pa–S–Pa 176 to 180°).", "The magnetic order is undecided, since the lowest states are too close to rank with confidence. DFT often gives a metal weak moments that the real one lacks, so this one's may not be real.", "Its states at the Fermi level have no value with spin–orbit coupling, since the ground state and the further runs with it and without it don't all have the same net moment, which may or may not be the coupling's doing.", "The moments vanish in a run with spin–orbit coupling, so the magnetic order that is given may exist only without it."]}, "run_times": {"relaxation_and_ground_state": ["The learned potential PET-MAD, first guess at the structure, which DFT may not use (6 atoms): 12 s on 4 vCPUs (Intel Xeon).", "r²SCAN single point, 18 runs: from 4 s (6 atoms, 243 k-points, light settings) to 30 s (12 atoms, 196 k-points, spin-polarised, light settings) on 4 vCPUs (Intel Xeon), summing to 3.6 min.", "r²SCAN single point, 9 runs (spin-polarised): from 13 s (12 atoms, 324 k-points) to 1.9 min (24 atoms, 128 k-points, light settings) on 16 vCPUs (Intel Xeon), summing to 6.4 min.", "r²SCAN relaxation (6 atoms, 400 k-points, 5 steps): 17 s on 4 vCPUs (Intel Xeon).", "r²SCAN relaxation, 3 runs: from 8 s (6 atoms, 675 k-points, 4 steps) to 44 s (12 atoms, 392 k-points, spin-polarised, 4 steps) on 16 vCPUs (Intel Xeon), summing to 83 s.", "r²SCAN single point with band energies (6 atoms, 675 k-points, bands at 157 k-points, spin-polarised): 11 s on 16 vCPUs (Intel Xeon).", "r²SCAN single point with density of states (6 atoms, 144 k-points, 1,152-point k-mesh for the density of states, spin-polarised): 24 s on 4 vCPUs (Intel Xeon).", "r²SCAN+SOC single point with density of states, 2 runs (6 atoms, 144 k-points, 1,152-point k-mesh for the density of states): 14 to 19 s each on 16 vCPUs (Intel Xeon).", "r²SCAN+SOC single point with density of states (6 atoms, 144 k-points, 1,152-point k-mesh for the density of states): 2.0 min on 16 vCPUs (Intel Xeon).", "Together these used 3.1 vCPU-hours."]}}